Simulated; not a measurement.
{"formula": "Na3SmTm2O6", "space_group": "C2/m", "property": "effective masses", "method": {"name": "r²SCAN without spin–orbit coupling or phonons, as the bare bands' conductivity masses, averaged over each edge's carriers at 300 K", "program": "Our DFT code and BoltzTraP2 26.3.1"}, "notes": ["A carrier's mass is the harmonic mean over directions.", "The distance to the next band is the least at one k-point, among the states within 0.1 eV of the edge.", "Real 4f levels, which are left out, can lie within the gap, and then take the place of a band edge.", "The remaining notes are on the crystal's structure and ground state.", "Sm and Tm are calculated as trivalent, with their 4f electrons held in the core, so those moments and levels are left out. Their PAW files are pslibrary's, regenerated with an added f projector that was set by agreement with VASP.", "Sm's empty 4f level may really lie below the conduction band, and narrow the gap. Tm's empty 4f level may really lie below the conduction band, and narrow the gap.", "The gap in r²SCAN is usually too narrow, unless a real 4f level lies inside it."], "caution": "Some of these results are doubtful; see the notes after them.", "structure": {"cell": {"a": 5.874, "b": 10.178, "c": 5.833, "beta": 109.56}, "sites": [["Na", "2a", 0, 0, 0], ["Na", "4g", 0, 0.3292, 0], ["Sm", "2d", 0, 0.5, 0.5], ["Tm", "4h", 0, 0.1666, 0.5], ["O", "4i", 0.2256, 0, 0.7132], ["O", "8j", 0.243, 0.3274, 0.7117]], "relaxed_in": "r²SCAN", "starting_structure": "a calculated one from the Alexandria database"}, "values": {"electron_mass_mₑ": 0.44, "electron_masses_by_direction_mₑ": {"at 7° from a": 0.42, "along b": 0.43, "at 7° from the normal to the ab plane": 0.46}, "electron_density_of_states_mass_mₑ": 0.43, "effective_density_of_conduction_states_at_300_K_per_cm3": 7e+18, "conduction_bottom_at": "Γ", "distance_to_the_next_conduction_band_eV": 1.29, "hole_mass_mₑ": 3.3, "hole_masses_by_direction_mₑ": {"along b": 2.9, "along a": 2.9, "normal to the ab plane": 4.3}, "hole_density_of_states_mass_mₑ": 9.3, "effective_density_of_valence_states_at_300_K_per_cm3": 7.2e+20, "valence_top_at": "Γ", "distance_to_the_next_valence_band_eV": 0.0}, "ground_state": {"method": "r²SCAN", "program": "our DFT code", "energy_above_hull_meV_per_atom": 19, "magnetic_order_without_4f_moments": "none"}, "notes_on_the_results": {"notes": ["Two bands meet at the valence top, to within 5 meV."], "on_the_method": {"known_error": "We have no test on bands as narrow as its holes', whose masses depend strongly on the functional, and whose real carriers often hop as small polarons."}}, "run_times": {"this_property": ["Our DFT code, r²SCAN single point with band energies (12 atoms, 4×4×4 k-mesh, bands at 94 k-points): 14 s on 4 vCPUs (Intel Xeon).", "Our DFT code, r²SCAN single point with band energies, 4 runs (12 atoms, 4×4×4 k-mesh): from 8 s (bands at 291 k-points) to 14 s (bands at 320 k-points) on 16 vCPUs (Intel Xeon), summing to 44 s.", "BoltzTraP2, band interpolation and Boltzmann transport (12 atoms, 7 bands, 609 irreducible k-points): 12 s on 4 vCPUs (AMD EPYC).", "Together these used 13 vCPU-minutes."]}}